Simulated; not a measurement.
{"subject": "Diffusion of one Zn adatom on monolayer 1T-SnS₂", "series": ["Adatoms on monolayer 1T-SnS₂, in which the adatom changes", "Zn adatoms on free-standing monolayers, in which the monolayer changes"], "substrate": "The cell has Sn₁₆S₃₂ and one adatom, in 14.62 × 14.62 Å at 60°, and is 18.4 Å high. The sheet is free-standing, with no atom held, and its unstrained r²SCAN+rVV10 lattice constant is 3.655 Å. The clean slab was relaxed in each semilocal method, also from one random shake, which found nothing lower by over 0.02 eV.", "method": {"r²SCAN+rVV10": "Plane-wave PAW in the DFT code, with a cutoff of 450 eV (the middle of a smooth one), 2 × 2 k-points centred on Γ, Gaussian smearing of 0.01 eV extrapolated to zero, and a dipole correction. Spin is collinear, with a free moment. Each site and saddle is converged to 0.03 eV/Å on DFT's own forces, and each saddle's DFT curvature along its path is negative or nearly zero, unless a doubt says otherwise. Forces had an SCF tolerance of 1e-6 eV an atom, which is looser than the default. Each energy had the default, and the program's search for lower electronic states.", "rev-vdW-DF2": "Converged in the same way at its own lattice constant (+0.8%), with a cutoff of 420 eV. Its points began at r²SCAN+rVV10's, and it had no search of its own for other sites or paths.", "PBEsol": "Converged in the same way at its own lattice constant (-0.3%), with a cutoff of 420 eV. Its points began at r²SCAN+rVV10's, and it had no search of its own for other sites or paths.", "HSE06+D3(BJ)": "Single points on r²SCAN+rVV10's structures, at 420 eV, with the search for lower electronic states. D3 has its published weights, under which its coefficients can jump along a path, so the barriers are HSE06's without it. Only each route's highest saddle was repeated.", "search": "The learned potential PET-MAD-S v1.6.0 and then PET-OMat-S v1.0.0, corrected to this case's 30 r²SCAN+rVV10 points, proposed the structures. From 8 unlike places it found 3 sites and traced 5 paths between sites. Exchange with the surface's atoms isn't covered. Every energy here is DFT's, but which sites a saddle joins, and the stability of each point in other directions, rest on that corrected potential.", "left_out": "The energies have no zero-point or thermal part, and no spin–orbit coupling. The cell is neutral, and the surface has no defects but those named."}, "known_errors": ["Against 87 measured barriers on flat faces, mostly of metals, r²SCAN+rVV10's median error is 26% (0.08 eV), more often too high than too low, which misses our mark of 20%. Between cases that share an adatom or a substrate and differ by over 0.1 eV, it has the right order in 169 of 186 pairs, with a mean error of 47% of the mean difference. The measurements have errors too, and those of different laboratories sometimes differ severalfold. Only 9 of them aren't on metals (Ge(001), Si(001), TiO2(110), graphene), and there the median error is 31% (0.09 eV), or 26% in PBEsol.", "Against 26 measured adsorption energies of metal atoms, nearly all on metals, r²SCAN+rVV10's median error is 26% (0.53 eV; always guessing the measured median gives 15%), and it binds too strongly in 21. That misses our mark of 10%.", "A harder search from other starts, begun on another potential, was made for 10 random cases of this sort. It changed 1 of 8 barriers by over 0.03 eV (+0.03 eV), and 1 more had a value in only one of the searches. Rearranged structures are only met by chance, and it met one over 0.1 eV below the usual search's lowest in none of those cases. In one its lowest site was 0.4 eV (15%) higher.", "In 5 random cases on sheets, a wider cell changed barriers by a mean of 0.01 eV (2% of their mean size) and at most 0.02 eV, and adsorption energies by a mean of 0.03 eV (1% of their mean size) and at most 0.08 eV. In 1 case the larger cell gave no barrier."], "meanings": "An adsorption energy is from the clean slab and the free atom, and is negative where the atom binds. A barrier for hopping is the highest saddle on the lowest route that was found from the adatom's lowest site to a copy of it, less that site's energy. A structure counts as rearranged, and not as a site, if an atom of the slab has left its place, or if the adatom lies over 2 Å below where it would touch the slab from above (by covalent radii).", "doubts": ["Some of these results are doubtful; see the notes after them."], "energies_eV": {"barrier for hopping, in the easiest direction": {"r²SCAN+rVV10": 1.06, "rev-vdW-DF2": 0.838, "PBEsol": 0.859, "HSE06": 1.066}, "adsorption energy": {"r²SCAN+rVV10": -1.187, "rev-vdW-DF2": -0.925, "PBEsol": -1.258, "HSE06+D3(BJ)": -1.115}}, "agreement_between_methods": ["The barrier for hopping spans 0.228 eV among these 4 methods, or 24% of their mean size.", "The adsorption energy spans 0.333 eV among these 4 methods, or 30% of their mean size.", "They agree on the sign of each energy that more than one of them gives."], "rates_per_second": {"about": "At 25, 100, 250 and 400 °C, for crossing one copy of that saddle from the site that its barrier counts from, by transition-state theory with no tunnelling or recrossing. Every method takes r²SCAN+rVV10's prefactors, which treat the adatom alone, on a held slab, as a quantum harmonic oscillator. The prefactors haven't been checked against measurements, and an error of 0.1 eV in a barrier changes a rate 49-fold at 25 °C and 5.6-fold at 400 °C.", "hopping, in the easiest direction": {"prefactor": "6.1e12, 6.0e12, 6.0e12, 6.0e12 (from vibrations of 5.0, 5.6 and 5.6 THz at the site, and 3.4 and 7.7 THz across the saddle)", "r²SCAN+rVV10": "7.3e-6, 2.9e-2, 3.7e2, 6.9e4", "rev-vdW-DF2": "4.2e-2, 2.9e1, 5.1e4, 3.2e6", "PBEsol": "1.8e-2, 1.5e1, 3.2e4, 2.2e6", "HSE06": "5.8e-6, 2.4e-2, 3.2e2, 6.3e4", "fastest_over_slowest": "7.1e3, 1.2e3, 1.6e2, 51"}}, "routes_in_r²SCAN+rVV10": {"barrier for hopping, in the easiest direction": "Routes of this height span the whole plane. On the corrected potential one of them has 2 moves, of 2.3 and 2.3 Å, and advances by (-1.8, -3.2) Å."}, "sites_and_saddles_in_r²SCAN+rVV10": {"lowest site": {"nearest_neighbours_A": "3 S at 2.30, 1 Sn at 2.54", "height_over_the_clean_slab's_outermost_atom_A": 0.07, "most_displaced_atom_of_the_slab": "Sn, by 1.00 Å, with its neighbours 3 S at 2.51, 1 Zn at 2.54 Å", "adatom's_Bader_charge_e": 0.8, "adatom's_Hirshfeld_moment_muB": 0.0, "highest_filled_and_lowest_empty_level_at_the_sampled_k_points_from_the_vacuum_eV": {"r²SCAN+rVV10": [-5.8, -5.08], "HSE06+D3(BJ)": [-5.99, -4.86]}, "atoms_around_the_adatom_A": "Zn 0.00 0.00 0.00; S -1.99 1.15 0.07; S 0.00 -2.30 0.07; S 1.99 1.15 0.07; Sn 0.00 0.00 -2.54; Sn -3.66 0.00 -1.52; Sn -1.83 -3.17 -1.52; Sn 3.66 0.00 -1.52; Sn 1.83 -3.17 -1.52; Sn -1.83 3.17 -1.52; Sn 1.83 3.17 -1.52; S 2.09 -1.21 -3.24; S 0.00 2.41 -3.24; S -2.09 -1.21 -3.24"}, "saddle of the hop": {"energy_over_the_lowest_site_eV": 1.06, "place": "0.4 Å from the site above a chalcogen of the lower plane", "nearest_neighbours_A": "2 S at 2.22, 1 S at 2.48, 1 Sn at 2.98", "height_over_the_clean_slab's_outermost_atom_A": 0.72, "most_displaced_atom_of_the_slab": "S, by 0.42 Å", "adatom's_Bader_charge_e": 0.89, "adatom's_Hirshfeld_moment_muB": 0.01, "cell's_moment_muB": 0.5, "highest_filled_and_lowest_empty_level_at_the_sampled_k_points_from_the_vacuum_eV": {"HSE06+D3(BJ)": [-5.22, -4.96]}, "adatom's_rough_share_of_the_motion_along_the_path": 0.55, "atoms_around_the_adatom_A": "Zn 0.00 0.00 0.00; S -1.47 -1.59 -0.47; S 0.64 2.07 -0.47; S 2.09 -1.20 -0.61; Sn -1.58 0.91 -2.35; Sn 0.34 -2.36 -2.18; Sn 2.21 0.89 -2.18; S 0.48 -0.28 -3.64; S -3.44 1.99 -0.70"}, "other site 1": {"energy_over_the_lowest_site_eV": 0.744, "place": "the site above a chalcogen of the lower plane", "nearest_neighbours_A": "1 S at 2.37, 2 S at 2.38", "height_over_the_clean_slab's_outermost_atom_A": 1.13, "most_displaced_atom_of_the_slab": "Sn, by 0.07 Å", "adatom's_Bader_charge_e": 0.71, "adatom's_Hirshfeld_moment_muB": 0.0, "highest_filled_and_lowest_empty_level_at_the_sampled_k_points_from_the_vacuum_eV": {"r²SCAN+rVV10": [-5.14, -4.86]}, "atoms_around_the_adatom_A": "Zn 0.00 0.00 0.00; S 1.83 -1.06 -1.08; S 0.00 2.12 -1.08; S -1.83 -1.06 -1.08; Sn -1.88 1.08 -2.63; Sn 0.00 -2.16 -2.63; Sn 1.87 1.08 -2.63; S 0.00 0.00 -4.01"}}, "clean_surface": {"band_edges_on_a_Γ_centred_3x3_mesh_from_the_vacuum_eV": {"r²SCAN+rVV10": [-7.12, -5.16], "HSE06+D3(BJ)": [-7.41, -4.94]}, "the_same_at_the_k_points_of_the_adatom's_runs,_which_can_miss_the_edges": {"r²SCAN+rVV10": [-7.12, -5.16], "HSE06+D3(BJ)": [-7.41, -4.94]}}, "free_atom": {"moment_muB": {"r²SCAN+rVV10": 0.0, "rev-vdW-DF2": 0.0, "PBEsol": 0.0, "HSE06+D3(BJ)": 0.0}}, "notes_on_the_results": {"doubts": ["In r²SCAN+rVV10 the saddle of the hop has partly filled or nearly touching levels, so the energy and moment there may depend on the cell and the k-mesh, and no polaron was sought."]}, "run_times": ["r²SCAN+rVV10 scan of a sheet's lattice constant in the DFT code (3 atoms): 14 s on 8 vCPUs (AMD EPYC).", "r²SCAN+rVV10 relaxation of a clean slab (48 atoms): 58 s on 16 vCPUs (AMD EPYC).", "search for sites and paths on the learned potential PET-MAD-S v1.6.0 (49 atoms): 79 s on 8 vCPUs (AMD EPYC).", "r²SCAN+rVV10 single points that steer the search in the DFT code, 10 runs (49 atoms): 9 to 14 s each on one H100.", "search for sites and paths on the learned potential PET-OMat-S v1.0.0, corrected to the DFT points so far, 3 runs (49 atoms): 130 to 137 s each on 8 vCPUs (Intel Xeon).", "r²SCAN+rVV10 points that settle a minimum, and its search for lower states, in the DFT code, 2 runs (49 atoms): 28 to 49 s each on one H100.", "r²SCAN+rVV10 points that settle a saddle, and its search for lower states, in the DFT code (49 atoms): 36 s on one H100.", "r²SCAN+rVV10 single point of a clean slab, with the search for lower states, in the DFT code (48 atoms): 44 s on 16 vCPUs (AMD EPYC).", "r²SCAN+rVV10 states of a free atom in the DFT code (1 atoms): 23 s on 8 vCPUs (AMD EPYC).", "r²SCAN+rVV10 single point of a clean slab, for its band edges, in the DFT code (48 atoms): 8 s on one H200.", "r²SCAN+rVV10 single points for the adatom's vibrations in the DFT code, 2 runs (49 atoms): 16 to 22 s each on one H100.", "rev-vdW-DF2 scan of a sheet's lattice constant in the DFT code (3 atoms): 21 s on 8 vCPUs (AMD EPYC).", "rev-vdW-DF2 relaxation of a clean slab, 2 runs (48 atoms): 14 to 67 s each on 16 vCPUs (AMD EPYC).", "rev-vdW-DF2 single point of a clean slab, with the search for lower states, in the DFT code (48 atoms): 38 s on 16 vCPUs (AMD EPYC).", "rev-vdW-DF2 states of a free atom in the DFT code (1 atoms): 14 s on 8 vCPUs (AMD EPYC).", "rev-vdW-DF2 points that settle a minimum, and its search for lower states, in the DFT code (49 atoms): 20 s on one H100.", "rev-vdW-DF2 points that settle a saddle, and its search for lower states, in the DFT code (49 atoms): 44 s on one H100.", "PBEsol scan of a sheet's lattice constant in the DFT code (3 atoms): 15 s on 8 vCPUs (AMD EPYC).", "PBEsol relaxation of a clean slab, 2 runs (48 atoms): 8 to 37 s each on 16 vCPUs (AMD EPYC).", "PBEsol single point of a clean slab, with the search for lower states, in the DFT code (48 atoms): 32 s on 16 vCPUs (AMD EPYC).", "PBEsol states of a free atom in the DFT code (1 atoms): 11 s on 8 vCPUs (AMD EPYC).", "PBEsol points that settle a minimum, and its search for lower states, in the DFT code (49 atoms): 20 s on one H100.", "PBEsol points that settle a saddle, and its search for lower states, in the DFT code (49 atoms): 47 s on one H100.", "HSE06+D3(BJ) single point of a clean slab, with the search for lower states, in the DFT code (48 atoms): 22 s on one H200.", "HSE06+D3(BJ) states of a free atom in the DFT code (1 atoms): 31 s on 8 vCPUs (AMD EPYC 9755).", "HSE06+D3(BJ) single point of a clean slab, for its band edges, in the DFT code (48 atoms): 8 s on one H200.", "HSE06+D3(BJ) single points, with the search for lower states, in the DFT code (49 atoms): 41 s on one H100."]}